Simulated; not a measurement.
{"material": "amorphous La₁O₀.₉₁N₀.₃₉ on InSb", "family": "amorphous insulators on silicon, germanium and other cubic channels", "design": {"channel": "InSb", "host": "La", "guest": "La", "share": 0.1, "nitrogen": 0.3}, "what": "one periodic stack of amorphous La₁O₀.₉₁N₀.₃₉ and InSb(001), with two interfaces", "formula": "In48La71N31O72Sb40", "method": "A stack is periodic, with two abrupt interfaces on InSb(001), and has no native oxide, interlayer, hydrogen or fixed charge. Both of the channel's faces end in In. The insulator has just enough extra anions to take the electrons of the faces' cut bonds. The insulator was melted and quenched between the faces by the learned potential PET-MAD, with every mass set to 25 u, under restraints that keep the channel whole, its back bonds free of anions, the anions apart and the film unpolarised. Then r²SCAN relaxed it for up to about eight steps at one k-point, with the channel's inner planes held, and lined up the two sides by the potentials at their atoms. The insulator's edges are medians over 6 cells of the glass alone, which PET-MAD quenched and r²SCAN relaxed. They are from PBE0 with 1/ε∞ of exact exchange, in one snapshot of PET-MAD's zero-point and 300 K vibrations. The channel's edges are HSE06's at r²SCAN's lattice, with the valence edge raised as spin–orbit coupling raises r²SCAN's. The code is our DFT code, but for the channel's lattice and spin–orbit shift and the glass's ε∞, which are VASP's.", "check_against_measurements": {"summary": "This method failed its check, against internal photoemission from one group on 12 channels and photoemission from seven groups on silicon. Between channels, a change in the insulator's conduction edge over the channel's valence edge was 0.68 eV off (root mean square), where 0.5 was allowed and predicting no change gives 0.70. A change of insulator was 0.69 eV off for electrons, against 0.64, and 0.87 for holes, against 0.92. Without silica, both were about twice as far off as predicting no change. Against internal photoemission, the conduction edges of insulators other than silica lay 0.5 eV too low on silicon, on average, and 0.5 eV too high on germanium. Barriers for holes were 0.7 eV too high on average, and Al₂O₃'s and HfO₂'s on silicon 0.9 to 2.3 eV too high. Nine of the alloy channels weren't compared, SiGe among them. The channel's gap, which the barrier for electrons subtracts, is unchecked, as are the density, the permittivity and the bonds.", "properties": {}}, "caveats": ["The potential feels no long-range field, and it sets where the ions near the interface end up, and so the interface's dipole. Melting eight pairs again in r²SCAN moved their mean barriers by up to 0.7 eV, and the standard errors leave that out.", "A stack has a gap if r²SCAN gives it over 0.3 eV at its one k-point. The others are averaged in, and the mean is unsound if they are the majority.", "By our own rule, a cell is partly crystallised if its cations' strongest Bragg peak is over half a perfect crystal's. Glassy ones have 0.15 to 0.4 of it, and some lie between.", "The hybrid's gaps of these glasses can miss those of real films by about 2 eV either way. Silica's is 9.9 eV against a measured 8.9 (Afanas'ev and Stesmans, 2000)."], "caution": "Some of these results are doubtful; see the notes after them.", "this_stack": {"electron_barrier_ev": 2.118, "hole_barrier_ev": 0.666, "r2scan_gap_at_one_k_point_ev": 0.106}, "mean_of_all_stacks": {"electron_barrier_ev": 2.077, "hole_barrier_ev": 0.706, "percent_with_a_gap": 60.0}, "partly_crystallised": false, "strongest_bragg_peak_of_the_cations": 0.357, "mean_atom_of_the_channel_faces": {"bonds_to_insulator_anions": 1.812, "bonds_to_insulator_cations": 0.0, "bonds_along_the_face": 0.125, "share_with_under_four_bonds": 0.125}, "largest_force_left_ev_angstrom": 0.21, "quench_ps": 14.1, "structure_from_learned_potential": {"lattice_angstrom": [[13.113, 0.0, 0.0], [0.0, 13.113, 0.0], [0.0, 0.0, 37.782]], "sites_fractional": [["In", 0.062, 0.0405, 0.439], ["In", 0.1995, 0.2507, 0.4202], ["In", 0.9947, 0.5112, 0.4405], ["In", 0.2706, 0.7851, 0.4409], ["In", 0.4473, 0.972, 0.4332], ["In", 0.79, 0.2822, 0.4311], ["In", 0.5613, 0.5608, 0.4296], ["In", 0.7014, 0.7336, 0.4475], ["Sb", 0.1045, 0.4043, 0.3841], ["Sb", 0.3577, 0.1266, 0.3887], ["Sb", 0.1307, 0.881, 0.3928], ["Sb", 0.3756, 0.6379, 0.3925], ["Sb", 0.6338, 0.3785, 0.3903], ["Sb", 0.8863, 0.1154, 0.3941], ["Sb", 0.6157, 0.8773, 0.3936], ["Sb", 0.8637, 0.6441, 0.3982], ["In", 0.9967, 0.248, 0.3468], ["In", 0.2467, 0.9966, 0.3448], ["In", 0.9966, 0.7489, 0.3498], ["In", 0.2582, 0.5086, 0.3467], ["In", 0.4998, 0.2478, 0.3476], ["In", 0.7485, 0.9981, 0.3488], ["In", 0.5014, 0.753, 0.347], ["In", 0.7614, 0.509, 0.3483], ["Sb", 0.125, 0.125, 0.3037], ["Sb", 0.375, 0.375, 0.3037], ["Sb", 0.125, 0.625, 0.3037], ["Sb", 0.375, 0.875, 0.3037], ["Sb", 0.625, 0.125, 0.3037], ["Sb", 0.875, 0.375, 0.3037], ["Sb", 0.625, 0.625, 0.3037], ["Sb", 0.875, 0.875, 0.3037], ["In", 0.0, 0.0, 0.2603], ["In", 0.25, 0.25, 0.2603], ["In", 0.0, 0.5, 0.2603], ["In", 0.25, 0.75, 0.2603], ["In", 0.5, 0.0, 0.2603], ["In", 0.75, 0.25, 0.2603], ["In", 0.5, 0.5, 0.2603], ["In", 0.75, 0.75, 0.2603], ["Sb", 0.125, 0.375, 0.2169], ["Sb", 0.375, 0.125, 0.2169], ["Sb", 0.125, 0.875, 0.2169], ["Sb", 0.375, 0.625, 0.2169], ["Sb", 0.625, 0.375, 0.2169], ["Sb", 0.875, 0.125, 0.2169], ["Sb", 0.625, 0.875, 0.2169], ["Sb", 0.875, 0.625, 0.2169], ["In", 0.0, 0.25, 0.1735], ["In", 0.25, 0.0, 0.1735], ["In", 0.0, 0.75, 0.1735], ["In", 0.25, 0.5, 0.1735], ["In", 0.5, 0.25, 0.1735], ["In", 0.75, 0.0, 0.1735], ["In", 0.5, 0.75, 0.1735], ["In", 0.75, 0.5, 0.1735], ["Sb", 0.125, 0.125, 0.1301], ["Sb", 0.375, 0.375, 0.1301], ["Sb", 0.125, 0.625, 0.1301], ["Sb", 0.375, 0.875, 0.1301], ["Sb", 0.625, 0.125, 0.1301], ["Sb", 0.875, 0.375, 0.1301], ["Sb", 0.625, 0.625, 0.1301], ["Sb", 0.875, 0.875, 0.1301], ["In", 0.0098, 0.9926, 0.087], ["In", 0.2562, 0.2425, 0.0865], ["In", 0.0005, 0.4982, 0.0854], ["In", 0.2553, 0.7437, 0.0879], ["In", 0.5125, 0.9891, 0.0858], ["In", 0.747, 0.2516, 0.0874], ["In", 0.5144, 0.4886, 0.0882], ["In", 0.7543, 0.7424, 0.0859], ["Sb", 0.1304, 0.3683, 0.0418], ["Sb", 0.3851, 0.1137, 0.0396], ["Sb", 0.1371, 0.8664, 0.0406], ["Sb", 0.3961, 0.6259, 0.0477], ["Sb", 0.6411, 0.3813, 0.0385], ["Sb", 0.8834, 0.1269, 0.0475], ["Sb", 0.6427, 0.868, 0.0373], ["Sb", 0.8689, 0.614, 0.0363], ["In", 0.9787, 0.262, 0.0006], ["In", 0.2891, 0.9577, 0.9976], ["In", 0.9922, 0.7595, 0.9993], ["In", 0.2902, 0.4813, 0.0089], ["In", 0.489, 0.2681, 0.0014], ["In", 0.7955, 0.9978, 0.9977], ["In", 0.5043, 0.74, 0.9958], ["In", 0.7868, 0.4713, 0.9836], ["La", 0.0172, 0.5467, 0.7361], ["O", 0.9076, 0.8891, 0.9791], ["N", 0.637, 0.2468, 0.5879], ["O", 0.2982, 0.2354, 0.9017], ["La", 0.4853, 0.1034, 0.8085], ["O", 0.8332, 0.561, 0.7432], ["N", 0.1137, 0.1775, 0.4616], ["O", 0.8102, 0.2017, 0.8985], ["La", 0.4782, 0.2714, 0.4592], ["La", 0.9647, 0.7641, 0.581], ["La", 0.475, 0.6783, 0.68], ["N", 0.8784, 0.3194, 0.7816], ["La", 0.9945, 0.9798, 0.848], ["O", 0.7433, 0.6671, 0.8933], ["La", 0.7367, 0.2478, 0.95], ["O", 0.309, 0.9428, 0.6323], ["N", 0.121, 0.333, 0.7625], ["La", 0.4555, 0.2134, 0.5716], ["O", 0.9043, 0.3762, 0.4486], ["La", 0.2482, 0.2107, 0.5055], ["La", 0.802, 0.5173, 0.6811], ["O", 0.5989, 0.7479, 0.6421], ["La", 0.3518, 0.5477, 0.5946], ["La", 0.7007, 0.9356, 0.7976], ["N", 0.0819, 0.0945, 0.8888], ["La", 0.7172, 0.8574, 0.6736], ["La", 0.518, 0.4632, 0.944], ["N", 0.1899, 0.5635, 0.7117], ["O", 0.678, 0.8787, 0.8579], ["La", 0.1088, 0.5368, 0.5367], ["N", 0.3765, 0.6992, 0.6261], ["La", 0.5185, 0.4665, 0.5232], ["La", 0.8998, 0.0568, 0.6316], ["O", 0.1509, 0.351, 0.5278], ["La", 0.3225, 0.6717, 0.8428], ["La", 0.6476, 0.6559, 0.5955], ["La", 0.739, 0.4364, 0.7693], ["La", 0.2573, 0.9306, 0.7955], ["O", 0.3448, 0.8751, 0.5617], ["La", 0.9888, 0.7801, 0.6757], ["O", 0.6186, 0.1347, 0.8566], ["O", 0.2171, 0.5747, 0.9722], ["La", 0.783, 0.2403, 0.8368], ["O", 0.8268, 0.0561, 0.8346], ["La", 0.5631, 0.7571, 0.8863], ["La", 0.0003, 0.2674, 0.9055], ["O", 0.5025, 0.0397, 0.5884], ["O", 0.625, 0.0788, 0.7657], ["La", 0.3172, 0.2783, 0.6617], ["N", 0.4949, 0.2628, 0.6549], ["N", 0.9132, 0.8661, 0.895], ["O", 0.1187, 0.0551, 0.8042], ["O", 0.3035, 0.3192, 0.4573], ["O", 0.3754, 0.8241, 0.7098], ["N", 0.3855, 0.8662, 0.4714], ["N", 0.9026, 0.3652, 0.9663], ["O", 0.5514, 0.2658, 0.9492], ["La", 0.0029, 0.0131, 0.5375], ["O", 0.82, 0.7076, 0.684], ["La", 0.2193, 0.7842, 0.6159], ["La", 0.3054, 0.7086, 0.94], ["La", 0.4728, 0.8698, 0.6117], ["O", 0.7955, 0.7342, 0.5832], ["La", 0.8121, 0.7847, 0.9377], ["La", 0.7422, 0.8778, 0.5472], ["N", 0.7752, 0.9267, 0.7314], ["O", 0.467, 0.0433, 0.915], ["O", 0.1366, 0.135, 0.5497], ["La", 0.0641, 0.9989, 0.9417], ["O", 0.2373, 0.0436, 0.9546], ["O", 0.5292, 0.507, 0.5861], ["La", 0.2086, 0.1655, 0.849], ["O", 0.1241, 0.3217, 0.8568], ["O", 0.0065, 0.6709, 0.5326], ["La", 0.0669, 0.7395, 0.8954], ["La", 0.3122, 0.4991, 0.4667], ["O", 0.053, 0.6809, 0.6306], ["O", 0.4473, 0.4156, 0.8926], ["O", 0.3562, 0.0943, 0.5342], ["La", 0.4893, 0.4304, 0.8279], ["O", 0.9305, 0.858, 0.7999], ["N", 0.4513, 0.3027, 0.5186], ["O", 0.5, 0.6413, 0.8394], ["O", 0.8361, 0.0278, 0.5754], ["O", 0.9363, 0.1175, 0.7218], ["O", 0.3454, 0.334, 0.7273], ["O", 0.3187, 0.4947, 0.8254], ["O", 0.7724, 0.2089, 0.4826], ["La", 0.6043, 0.3916, 0.6272], ["La", 0.5542, 0.9836, 0.9604], ["N", 0.522, 0.0838, 0.4651], ["La", 0.2293, 0.2332, 0.9568], ["La", 0.7707, 0.4882, 0.8832], ["La", 0.2178, 0.7417, 0.7255], ["O", 0.2578, 0.7434, 0.7886], ["La", 0.256, 0.0264, 0.581], ["O", 0.5825, 0.8037, 0.5647], ["La", 0.0688, 0.7249, 0.8022], ["La", 0.5893, 0.1161, 0.638], ["O", 0.981, 0.6781, 0.9497], ["N", 0.016, 0.7275, 0.7375], ["O", 0.053, 0.1714, 0.962], ["La", 0.5069, 0.9274, 0.7301], ["La", 0.8274, 0.7458, 0.7475], ["N", 0.7158, 0.0658, 0.956], ["La", 0.2528, 0.4235, 0.8847], ["O", 0.1602, 0.8301, 0.6723], ["N", 0.7064, 0.3822, 0.7102], ["La", 0.4778, 0.9754, 0.5198], ["O", 0.2211, 0.6137, 0.8921], ["N", 0.3848, 0.7881, 0.8894], ["N", 0.9397, 0.2222, 0.5909], ["O", 0.682, 0.4014, 0.8385], ["O", 0.3701, 0.0428, 0.7583], ["La", 0.1133, 0.5175, 0.6509], ["N", 0.4234, 0.2556, 0.828], ["O", 0.8912, 0.8935, 0.6425], ["N", 0.1354, 0.3743, 0.9326], ["N", 0.9719, 0.4489, 0.6825], ["O", 0.5375, 0.8768, 0.788], ["La", 0.741, 0.1636, 0.5461], ["N", 0.7182, 0.7353, 0.7957], ["O", 0.6431, 0.8564, 0.933], ["O", 0.5585, 0.9581, 0.6682], ["O", 0.4858, 0.6479, 0.9503], ["O", 0.8992, 0.3725, 0.8646], ["O", 0.1301, 0.8421, 0.8456], ["O", 0.2899, 0.2053, 0.6009], ["La", 0.1387, 0.2907, 0.5862], ["La", 0.8857, 0.4219, 0.5843], ["La", 0.7584, 0.1022, 0.724], ["O", 0.5157, 0.5077, 0.672], ["O", 0.1767, 0.8451, 0.9299], ["N", 0.6696, 0.0176, 0.5184], ["O", 0.2155, 0.6512, 0.5714], ["La", 0.7313, 0.0233, 0.8885], ["O", 0.044, 0.946, 0.4829], ["La", 0.6913, 0.0512, 0.4608], ["La", 0.3187, 0.7354, 0.523], ["La", 0.317, 0.9504, 0.8993], ["N", 0.4821, 0.4588, 0.4623], ["N", 0.1613, 0.9241, 0.7428], ["La", 0.0184, 0.399, 0.8153], ["La", 0.5239, 0.3869, 0.7149], ["N", 0.1876, 0.7032, 0.4814], ["O", 0.4005, 0.8587, 0.9748], ["O", 0.7542, 0.4999, 0.6176], ["La", 0.9792, 0.3045, 0.4969], ["La", 0.0609, 0.5011, 0.9633], ["La", 0.2506, 0.4642, 0.7621], ["O", 0.5894, 0.7608, 0.7208], ["N", 0.6966, 0.4458, 0.9377], ["La", 0.0157, 0.7687, 0.4831], ["O", 0.0509, 0.4561, 0.5928], ["La", 0.8233, 0.757, 0.8459], ["La", 0.2576, 0.9775, 0.6914], ["O", 0.0992, 0.5457, 0.7915], ["O", 0.3334, 0.0319, 0.8431], ["O", 0.9139, 0.8589, 0.5301], ["O", 0.755, 0.0751, 0.6618], ["La", 0.4748, 0.2162, 0.8907], ["La", 0.0063, 0.9801, 0.756], ["La", 0.9788, 0.2895, 0.7275], ["N", 0.3616, 0.5514, 0.5238], ["N", 0.2162, 0.1566, 0.6931], ["La", 0.2507, 0.1956, 0.7495], ["O", 0.9427, 0.445, 0.5295], ["O", 0.9712, 0.6589, 0.8492], ["N", 0.9341, 0.2346, 0.5583], ["O", 0.5496, 0.4872, 0.7693], ["La", 0.56, 0.693, 0.7815], ["O", 0.3755, 0.3706, 0.9801], ["O", 0.0899, 0.9172, 0.5796], ["O", 0.2465, 0.4151, 0.6246]]}, "structure_after_r2scan": {"lattice_angstrom": [[13.113, 0.0, 0.0], [0.0, 13.113, 0.0], [0.0, 0.0, 37.782]], "sites_fractional": [["In", 0.0455, 0.0425, 0.4396], ["In", 0.2016, 0.2477, 0.4226], ["In", 0.9786, 0.5077, 0.434], ["In", 0.2571, 0.7841, 0.4432], ["In", 0.4393, 0.9725, 0.4348], ["In", 0.7695, 0.2784, 0.4236], ["In", 0.5527, 0.5645, 0.4308], ["In", 0.7015, 0.7339, 0.4475], ["Sb", 0.1083, 0.3999, 0.384], ["Sb", 0.3534, 0.1247, 0.3886], ["Sb", 0.1242, 0.8849, 0.3938], ["Sb", 0.3677, 0.6416, 0.3936], ["Sb", 0.6173, 0.3859, 0.3879], ["Sb", 0.8782, 0.1142, 0.3918], ["Sb", 0.61, 0.8758, 0.3939], ["Sb", 0.8545, 0.6478, 0.3947], ["In", 0.9951, 0.2467, 0.3469], ["In", 0.244, 0.9941, 0.3449], ["In", 0.9985, 0.751, 0.3498], ["In", 0.2601, 0.5106, 0.3471], ["In", 0.4955, 0.2449, 0.3475], ["In", 0.7422, 0.9925, 0.3488], ["In", 0.498, 0.7509, 0.3477], ["In", 0.7578, 0.5049, 0.3477], ["Sb", 0.125, 0.125, 0.3037], ["Sb", 0.375, 0.375, 0.3037], ["Sb", 0.125, 0.625, 0.3037], ["Sb", 0.375, 0.875, 0.3037], ["Sb", 0.625, 0.125, 0.3037], ["Sb", 0.875, 0.375, 0.3037], ["Sb", 0.625, 0.625, 0.3037], ["Sb", 0.875, 0.875, 0.3037], ["In", 0.0, 0.0, 0.2603], ["In", 0.25, 0.25, 0.2603], ["In", 0.0, 0.5, 0.2603], ["In", 0.25, 0.75, 0.2603], ["In", 0.5, 0.0, 0.2603], ["In", 0.75, 0.25, 0.2603], ["In", 0.5, 0.5, 0.2603], ["In", 0.75, 0.75, 0.2603], ["Sb", 0.125, 0.375, 0.2169], ["Sb", 0.375, 0.125, 0.2169], ["Sb", 0.125, 0.875, 0.2169], ["Sb", 0.375, 0.625, 0.2169], ["Sb", 0.625, 0.375, 0.2169], ["Sb", 0.875, 0.125, 0.2169], ["Sb", 0.625, 0.875, 0.2169], ["Sb", 0.875, 0.625, 0.2169], ["In", 0.0, 0.25, 0.1735], ["In", 0.25, 0.0, 0.1735], ["In", 0.0, 0.75, 0.1735], ["In", 0.25, 0.5, 0.1735], ["In", 0.5, 0.25, 0.1735], ["In", 0.75, 0.0, 0.1735], ["In", 0.5, 0.75, 0.1735], ["In", 0.75, 0.5, 0.1735], ["Sb", 0.125, 0.125, 0.1301], ["Sb", 0.375, 0.375, 0.1301], ["Sb", 0.125, 0.625, 0.1301], ["Sb", 0.375, 0.875, 0.1301], ["Sb", 0.625, 0.125, 0.1301], ["Sb", 0.875, 0.375, 0.1301], ["Sb", 0.625, 0.625, 0.1301], ["Sb", 0.875, 0.875, 0.1301], ["In", 0.0074, 0.9948, 0.0867], ["In", 0.2529, 0.245, 0.0875], ["In", 0.9975, 0.5026, 0.0865], ["In", 0.2582, 0.7414, 0.0863], ["In", 0.5074, 0.994, 0.0863], ["In", 0.7455, 0.252, 0.088], ["In", 0.5044, 0.4995, 0.0874], ["In", 0.75, 0.7468, 0.0862], ["Sb", 0.1264, 0.3729, 0.0451], ["Sb", 0.3741, 0.1149, 0.0419], ["Sb", 0.1287, 0.8638, 0.0415], ["Sb", 0.4032, 0.6386, 0.0428], ["Sb", 0.6316, 0.3808, 0.0421], ["Sb", 0.8796, 0.1295, 0.0481], ["Sb", 0.633, 0.8728, 0.0402], ["Sb", 0.8651, 0.617, 0.0395], ["In", 0.9722, 0.2727, 0.0035], ["In", 0.2716, 0.9637, 0.998], ["In", 0.9763, 0.7668, 0.0003], ["In", 0.2792, 0.4911, 0.0117], ["In", 0.4759, 0.2737, 0.0051], ["In", 0.7783, 0.0007, 0.0012], ["In", 0.5119, 0.7681, 0.9858], ["In", 0.7722, 0.4743, 0.9887], ["La", 0.007, 0.5561, 0.7378], ["O", 0.8945, 0.8972, 0.9832], ["N", 0.6327, 0.2354, 0.5947], ["O", 0.2834, 0.2439, 0.9041], ["La", 0.4678, 0.1168, 0.8102], ["O", 0.8274, 0.5707, 0.7412], ["N", 0.0955, 0.1834, 0.4607], ["O", 0.7894, 0.2179, 0.9016], ["La", 0.4817, 0.2725, 0.4648], ["La", 0.9631, 0.7519, 0.5808], ["La", 0.4755, 0.6895, 0.6828], ["N", 0.8665, 0.3551, 0.7913], ["La", 0.9752, 0.9928, 0.8504], ["O", 0.7301, 0.6763, 0.8987], ["La", 0.7243, 0.2513, 0.9543], ["O", 0.2982, 0.9482, 0.6338], ["N", 0.1067, 0.3506, 0.7654], ["La", 0.4492, 0.2336, 0.5717], ["O", 0.8835, 0.3772, 0.4407], ["La", 0.2214, 0.2116, 0.5074], ["La", 0.785, 0.5217, 0.6835], ["O", 0.593, 0.766, 0.645], ["La", 0.345, 0.5566, 0.5946], ["La", 0.7036, 0.9619, 0.7981], ["N", 0.063, 0.1079, 0.8911], ["La", 0.7049, 0.8769, 0.6779], ["La", 0.5003, 0.477, 0.9485], ["N", 0.1781, 0.574, 0.7124], ["O", 0.6749, 0.8807, 0.8658], ["La", 0.1155, 0.543, 0.5329], ["N", 0.3744, 0.7061, 0.6265], ["La", 0.5302, 0.4894, 0.5226], ["La", 0.8708, 0.0746, 0.6329], ["O", 0.1825, 0.3655, 0.5357], ["La", 0.3014, 0.6821, 0.8448], ["La", 0.6404, 0.6613, 0.6011], ["La", 0.7261, 0.4747, 0.7773], ["La", 0.2339, 0.9454, 0.7973], ["O", 0.3435, 0.8886, 0.5611], ["La", 0.9751, 0.7947, 0.6779], ["O", 0.5997, 0.1485, 0.8565], ["O", 0.2008, 0.5856, 0.9773], ["La", 0.7711, 0.2635, 0.8387], ["O", 0.8098, 0.0757, 0.8362], ["La", 0.5408, 0.7641, 0.8899], ["La", 0.9861, 0.2794, 0.9087], ["O", 0.4752, 0.0541, 0.5896], ["O", 0.6161, 0.0971, 0.77], ["La", 0.3111, 0.2953, 0.6658], ["N", 0.4909, 0.2844, 0.6603], ["N", 0.9156, 0.8854, 0.9006], ["O", 0.0952, 0.0666, 0.8072], ["O", 0.3026, 0.3126, 0.4621], ["O", 0.3673, 0.8248, 0.7145], ["N", 0.3713, 0.8697, 0.4723], ["N", 0.888, 0.3711, 0.9706], ["O", 0.5378, 0.2413, 0.9552], ["La", 0.9981, 0.01, 0.5425], ["O", 0.8064, 0.7245, 0.6856], ["La", 0.2088, 0.7921, 0.6189], ["La", 0.2875, 0.7195, 0.9423], ["La", 0.4643, 0.8753, 0.6138], ["O", 0.7902, 0.7285, 0.5832], ["La", 0.7958, 0.8113, 0.9366], ["La", 0.7368, 0.8822, 0.5515], ["N", 0.7673, 0.9519, 0.7367], ["O", 0.4651, 0.0463, 0.913], ["O", 0.1216, 0.1436, 0.5549], ["La", 0.0455, 0.0068, 0.943], ["O", 0.2289, 0.0547, 0.9561], ["O", 0.5206, 0.5057, 0.5868], ["La", 0.1881, 0.1787, 0.8503], ["O", 0.1076, 0.3363, 0.8609], ["O", 0.9865, 0.6573, 0.5312], ["La", 0.0503, 0.753, 0.8971], ["La", 0.311, 0.4983, 0.4699], ["O", 0.0428, 0.6918, 0.6338], ["O", 0.4368, 0.4239, 0.8971], ["O", 0.3509, 0.1176, 0.5329], ["La", 0.4738, 0.4442, 0.8306], ["O", 0.8932, 0.8671, 0.8036], ["N", 0.5089, 0.3131, 0.5217], ["O", 0.4801, 0.6525, 0.8427], ["O", 0.8272, 0.0388, 0.5758], ["O", 0.9132, 0.1421, 0.7281], ["O", 0.3333, 0.3444, 0.7298], ["O", 0.3021, 0.5039, 0.8306], ["O", 0.7652, 0.2105, 0.4777], ["La", 0.6039, 0.3951, 0.6271], ["La", 0.533, 0.0142, 0.9637], ["N", 0.52, 0.082, 0.4658], ["La", 0.2158, 0.2405, 0.9589], ["La", 0.7523, 0.4988, 0.889], ["La", 0.2055, 0.7493, 0.728], ["O", 0.2406, 0.7597, 0.7913], ["La", 0.2604, 0.0414, 0.5842], ["O", 0.5805, 0.8106, 0.5688], ["La", 0.0487, 0.7412, 0.8032], ["La", 0.5624, 0.1251, 0.6419], ["O", 0.963, 0.6897, 0.9515], ["N", 0.995, 0.7376, 0.7397], ["O", 0.0399, 0.1791, 0.9654], ["La", 0.4939, 0.9339, 0.7352], ["La", 0.807, 0.7496, 0.749], ["N", 0.7071, 0.0613, 0.9564], ["La", 0.2413, 0.4327, 0.8879], ["O", 0.1513, 0.8373, 0.6751], ["N", 0.7023, 0.3885, 0.7196], ["La", 0.4691, 0.9861, 0.5221], ["O", 0.2047, 0.621, 0.8965], ["N", 0.3642, 0.7987, 0.8911], ["N", 0.9254, 0.2563, 0.5876], ["O", 0.6648, 0.4139, 0.8435], ["O", 0.3546, 0.048, 0.7606], ["La", 0.1001, 0.5279, 0.6531], ["N", 0.409, 0.2691, 0.8313], ["O", 0.8751, 0.9164, 0.6469], ["N", 0.1216, 0.3843, 0.9369], ["N", 0.9584, 0.4622, 0.6841], ["O", 0.5424, 0.8843, 0.7917], ["La", 0.7139, 0.1707, 0.5464], ["N", 0.7135, 0.6798, 0.7986], ["O", 0.6016, 0.846, 0.9467], ["O", 0.5371, 0.9671, 0.6731], ["O", 0.4703, 0.6564, 0.9479], ["O", 0.8866, 0.3939, 0.8714], ["O", 0.1114, 0.8557, 0.8476], ["O", 0.2865, 0.2189, 0.6034], ["La", 0.1395, 0.3093, 0.5897], ["La", 0.8809, 0.4531, 0.5764], ["La", 0.7367, 0.1273, 0.7254], ["O", 0.5527, 0.5274, 0.6742], ["O", 0.1631, 0.8563, 0.9342], ["N", 0.6593, 0.0174, 0.5203], ["O", 0.2034, 0.6617, 0.5708], ["La", 0.7066, 0.0448, 0.8882], ["O", 0.0295, 0.9509, 0.4842], ["La", 0.6845, 0.045, 0.462], ["La", 0.3104, 0.7451, 0.5249], ["La", 0.3036, 0.9621, 0.9006], ["N", 0.4756, 0.4616, 0.4646], ["N", 0.1383, 0.9394, 0.7443], ["La", 0.0062, 0.4312, 0.8225], ["La", 0.5257, 0.3999, 0.717], ["N", 0.1735, 0.7, 0.4838], ["O", 0.3875, 0.8755, 0.9749], ["O", 0.7512, 0.5035, 0.6149], ["La", 0.9402, 0.2899, 0.4877], ["La", 0.0469, 0.5133, 0.9645], ["La", 0.238, 0.472, 0.7642], ["O", 0.5878, 0.7721, 0.7245], ["N", 0.6771, 0.4487, 0.944], ["La", 0.0003, 0.7716, 0.485], ["O", 0.0411, 0.477, 0.5895], ["La", 0.8007, 0.7539, 0.8464], ["La", 0.2494, 0.9851, 0.6943], ["O", 0.092, 0.5683, 0.7937], ["O", 0.3149, 0.0458, 0.8449], ["O", 0.91, 0.8566, 0.5332], ["O", 0.7292, 0.0814, 0.6643], ["La", 0.4593, 0.2292, 0.8916], ["La", 0.98, 0.9943, 0.7569], ["La", 0.9496, 0.3138, 0.7359], ["N", 0.3643, 0.5634, 0.5249], ["N", 0.2214, 0.1635, 0.6943], ["La", 0.2343, 0.2065, 0.7504], ["O", 0.9525, 0.4282, 0.5195], ["O", 0.9567, 0.6671, 0.8514], ["N", 0.8978, 0.2472, 0.558], ["O", 0.5327, 0.5043, 0.7723], ["La", 0.5483, 0.6993, 0.7853], ["O", 0.3658, 0.377, 0.9836], ["O", 0.088, 0.9106, 0.5808], ["O", 0.2357, 0.4271, 0.626]]}, "definitions": "The barrier for holes is the channel's valence edge less the insulator's, and that for electrons is the insulator's conduction edge less the channel's. By our own rule, the glass's valence edge passes over one filled level for every 20 anions, which in oxides usually puts it 0.2 to 0.7 eV under the highest, and with nitrogen can put it further. Its conduction edge passes over up to as many empty levels that are spread over fewer than ten atoms.", "notes_on_the_results": {"caveats": ["The channel has next to no gap in this calculation, and any that the real one has would lower the barrier for electrons."]}, "run_times": ["r²SCAN and HSE06 on the channel's crystal in our DFT code (8 atoms): 59 s on 16 vCPUs (AMD EPYC).", "melt, quench and vibrations of the glass with PET-MAD, 6 runs (92 atoms): 809 to 1,671 s each on 4 vCPUs (AMD EPYC, Intel Xeon).", "r²SCAN relaxation of the glass in our DFT code, 6 runs (92 atoms): 412 to 1,314 s each on 16 vCPUs (AMD EPYC).", "levels of the glass in our DFT code, once with HSE06 and twice with dielectric-dependent PBE0, 6 runs (92 atoms): 327 to 481 s each on 16 vCPUs (AMD EPYC).", "melt and quench of the insulator on the channel with PET-MAD, 10 runs (262 atoms): 718 to 1,520 s each on 16 vCPUs (AMD EPYC, Intel Xeon).", "r²SCAN relaxation of the stack in our DFT code, 10 runs (262 atoms): 1,442 to 2,694 s each on 16 vCPUs (Intel Xeon)."]}